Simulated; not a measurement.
{"formula": "Bi4VTe7", "space_group": "P-3m1", "property": "lattice thermal conductivity", "of": {"temperature_K": 300}, "method": {"name": "the phonons' Boltzmann equation with three-phonon, four-phonon and isotope scattering but none by spins, and wave-like tunnelling between branches, on forces from r²SCAN+rVV10", "program": "The DFT code, phono3py 4.13 and FourPhonon 1.3, with our own scripts for the force constants", "known_error": "In our test of r²SCAN+rVV10 near 300 K on 14 crystals of layers or chains, and none of molecules, it was typically a factor of 1.4 from the measured value, and mostly too high. None of those was a metal or a magnet, or held hydrogen."}, "notes": ["The crystal is taken as perfectly ordered, and any mixing of its elements on one kind of site, as in a solid solution, would usually lower the conductivity, and greatly if their masses differ widely.", "The conductivity is a mean over directions, for the perfect lattice as it is at 0 K, whether or not that survives to this temperature.", "The force constants were fitted to the forces in 90 randomly displaced supercells, with Born charges found by perturbation theory with PBEsol+U, on the crystal as relaxed in that, with a U of 2.4 eV on V.", "Across weak bonds the value is the least sure: in three layered crystals, other random supercells moved it by 11 to 24%, and the ratio of the best direction to the worst by up to 37%.", "The forces are those of the ferromagnetic state that was calculated, at 0 K. Heat that the spins carry is left out, and so is their scattering of phonons. That scattering would lower the lattice's part, above all where the spins are disordered. In our test at 300 K, MnF₂, MnO and MnTe, and NiO and Fe₂O₃ with a U, came out at 0.7 to 1.4 times their measured conductivities, but Cr₂O₃ at 3.4 times.", "The strongest bonds set the cubic forces' share, which says little of a loosely held atom.", "The carriers' medians are weighted by the heat that each mode carries, and that of the free path needn't be the product of the other two. These medians follow whichever modes still carry the heat, so more scattering can raise them.", "The carriers' speed along a direction is only its part that way, and the figures that name no direction are of the mean.", "Branches are counted from the lowest at each wavevector.", "The phonons' mesh has 675 wavevectors, and a listed mode's share of the heat is that of all its equivalent wavevectors together. The modes nearest Γ also stand for the longer waves that the mesh misses, so their shares, and those of the lowest frequencies, depend on the mesh.", "Tunnelling between branches is in the conductivity, and is left out of the shares of the heat and of the medians.", "An element's sites are numbered in the order in which the structure lists them.", "The heat capacity and the diffusivity too are the vibrations' alone.", "Wavevectors q are in the reciprocal axes of the conventional cell.", "The vibrations are calculated without spin–orbit coupling, which can shift them with such heavy atoms.", "The remaining notes are on the crystal's structure and ground state.", "Without spin–orbit coupling, the gap in r²SCAN+rVV10 of a compound of Pb, Bi or Po can be far wider than the real one, as it is in PbTe and Bi₂Te₃.", "With spin–orbit coupling a gap in r²SCAN+rVV10 is usually too narrow, so it needn't be nearer the real one than the gap without.", "r²SCAN+rVV10 can choose the wrong magnetic order, or give one to a crystal that really has none."], "caution": "The crystal's structure or ground state is in some doubt; see the notes after the results.", "structure": {"cell": {"a": 4.337, "c": 24.311}, "sites": [["Bi", "2d", "1/3", "2/3", 0.1478], ["Bi", "2d", "1/3", "2/3", 0.4151], ["V", "1a", 0, 0, 0], ["Te", "1b", 0, 0, 0.5], ["Te", "2c", 0, 0, 0.2185], ["Te", "2d", "1/3", "2/3", 0.6564], ["Te", "2d", "1/3", "2/3", 0.9401]], "relaxed_in": "r²SCAN+rVV10", "starting_structure": "a calculated one from the Open Quantum Materials Database"}, "values": {"conductivity_W_per_m_K": 1.5, "conductivity_by_axis_W_per_m_K": {"a": 2.0, "b": 2.0, "c": 0.49}, "isotopically_pure_conductivity_W_per_m_K": 1.5, "conductivity_in_100_nm_grains_W_per_m_K": 1.1, "conductivity_by_axis_within_one_100_nm_grain_W_per_m_K": {"a": 1.5, "b": 1.5, "c": 0.27}, "frequency_below_which_heat_is_carried_in_100_nm_grains_cm-1": {"50%": 34, "90%": 93}, "percent_of_heat_by_the_lowest_three_branches_in_100_nm_grains": 37, "lattice_thermal_diffusivity_mm2_per_s": 1.2, "isochoric_heat_capacity_MJ_per_m3_K": 1.23, "heat_carriers": {"median_free_path_nm": 25, "median_speed_km_per_s": 1.2, "median_lifetime_ps": 19, "percent_of_heat_capacity_that_carries_half_the_heat": 1.7}, "heat_carriers_along_the_best_direction": {"median_speed_km_per_s": 1.0, "median_lifetime_ps": 17, "percent_of_heat_capacity_that_carries_half_the_heat": 1.3}, "heat_carriers_along_the_worst_direction": {"median_speed_km_per_s": 0.85, "median_lifetime_ps": 79, "percent_of_heat_capacity_that_carries_half_the_heat": 0.08}, "frequency_below_which_heat_is_carried_cm-1": {"50%": 27, "90%": 80}, "percent_of_heat_by_frequency_cm-1": {"0 to 20": 35, "20 to 40": 34, "40 to 60": 17, "60 to 80": 3, "80 to 100": 4, "100 to 120": 3, "over 120": 3}, "percent_of_heat_by_branch": {"1": 17, "2": 16, "3": 11, "4": 6, "5": 16, "6": 7, "7 to 36": 28}, "modes_that_carry_the_most_heat": [{"branch": 5, "at": "q = (0, 1/15, 1/3)", "equivalent_wavevectors": 6, "frequency_cm-1": 19, "speed_km_per_s": 2.4, "lifetime_ps": 80, "percent_of_heat": 5.2}, {"branch": 5, "at": "q = (1/15, 0, 0)", "equivalent_wavevectors": 6, "frequency_cm-1": 18, "speed_km_per_s": 2.7, "lifetime_ps": 44, "percent_of_heat": 4.3}, {"branch": 2, "at": "q = (1/15, 0, 0)", "equivalent_wavevectors": 6, "frequency_cm-1": 11, "speed_km_per_s": 1.8, "lifetime_ps": 74, "percent_of_heat": 3.1}, {"branch": 2, "at": "q = (1/15, 0, 1/3)", "equivalent_wavevectors": 6, "frequency_cm-1": 10, "speed_km_per_s": 1.3, "lifetime_ps": 150, "percent_of_heat": 2.9}, {"branch": 1, "at": "q = (1/15, 0, 0)", "equivalent_wavevectors": 6, "frequency_cm-1": 9, "speed_km_per_s": 1.7, "lifetime_ps": 63, "percent_of_heat": 2.5}, {"branch": 1, "at": "q = (1/15, 0, 1/3)", "equivalent_wavevectors": 6, "frequency_cm-1": 10, "speed_km_per_s": 1.2, "lifetime_ps": 150, "percent_of_heat": 2.3}, {"branch": 3, "at": "q = (0, 0, 1/3)", "equivalent_wavevectors": 2, "frequency_cm-1": 10, "speed_km_per_s": 2.1, "lifetime_ps": 140, "percent_of_heat": 2.1}, {"branch": 5, "at": "q = (1/15, 0, 1/3)", "equivalent_wavevectors": 6, "frequency_cm-1": 21, "speed_km_per_s": 2.3, "lifetime_ps": 31, "percent_of_heat": 1.8}], "heat_capacity_weighted_anharmonic_linewidth_percent_of_frequency": 2.0, "cubic_forces_at_classical_thermal_displacements_percent_of_harmonic": 21, "four_phonon_percent_of_heat_carrying_phonons_scattering": 8, "tunnelling_percent_of_conductivity": 7}, "ground_state": {"method": "r²SCAN+rVV10", "program": "dft", "energy_above_hull_meV_per_atom": 23, "magnetic_order": "ferromagnetic", "kind_of_order_is_decided_in_this_method": false}, "notes_on_the_results": {"notes": ["The conductivity would be 9% higher without four-phonon scattering, and 3% lower in the relaxation-time approximation.", "Our own correction for the longest sound waves, which phono3py's mesh samples poorly, gives 10% of the conductivity.", "The grains' walls are taken to scatter every phonon. The conductivity in grains includes 0.10 W/(m K) of tunnelling, which was calculated again with the walls' scattering added to the modes' widths. The values by axis within one grain include tunnelling.", "Tunnelling isn't calculated again for the mean values without four-phonon scattering and with one isotope of each element, but is held at 0.10 W/(m K).", "By the fitted force constants, the lowest optical mode at Γ is 14 cm⁻¹, moving the atoms mostly perpendicular to c, with 56% of its kinetic energy on Bi (33% on Bi2 and 23% on Bi1) and 42% on Te (15% on Te3 and 10% on Te2); and the lowest mode of the waves that double the cell, at A, is 9 cm⁻¹, moving the atoms mostly perpendicular to c, with 48% of its kinetic energy on Te (25% on Te2 and 24% on Te4) and 47% on Bi (47% on Bi1). Under 40 cm⁻¹ the fit can be off by tens of cm⁻¹, and can hide a weak instability. A mode can be low because its atoms are heavy, so these shares needn't show which atom is held most loosely.", "A separate calculation of its harmonic spectrum, by frozen waves, found no imaginary mode at its own wavevectors.", "The remaining notes are on the crystal's structure and ground state.", "The magnetic order is undecided, since the lowest states are too close to rank with confidence."]}, "run_times": {"this_property": ["Drawing of randomly displaced supercells: 1 s on 4 vCPUs (Intel Xeon).", "r²SCAN+rVV10 single point, 94 runs (spin-polarised): from 25 s (36 atoms, 8 k-points) to 2.0 min (60 atoms, 12 k-points) on 16 vCPUs (AMD EPYC), summing to 67 min.", "PBEsol+U single point, 4 runs (12 atoms, spin-polarised): from 7 s (25 k-points, light settings) to 34 s (200 k-points) on 4 vCPUs (AMD EPYC), summing to 62 s.", "PBEsol+U relaxation, 2 runs (12 atoms, spin-polarised): 17 s (98 k-points, 7 steps) and 18 s (144 k-points, 4 steps) on 16 vCPUs (AMD EPYC).", "PBEsol+U search for the lowest filling of the orbitals (12 atoms, 16 k-points, spin-polarised, light settings): 14 s on 4 vCPUs (AMD EPYC).", "PBEsol+U single point with band energies (12 atoms, 144 k-points, bands at 71 k-points, spin-polarised): 27 s on 16 vCPUs (AMD EPYC).", "PBEsol+U single point with band energies (12 atoms, 144 k-points, bands at 8 k-points, spin-polarised): 28 s on 4 vCPUs (AMD EPYC).", "PBEsol+U DFPT permittivity and Born charges with their ground state (12 atoms, 144 k-points, further k-points of its own for the field's response, spin-polarised): 3.6 min on 16 vCPUs (AMD EPYC).", "phono3py and FourPhonon, phonon Boltzmann transport with three-phonon scattering and randomly sampled four-phonon processes, after a fit of force constants to given forces (12 atoms, 675 three-phonon q-points): 4.6 min on 16 vCPUs (AMD EPYC).", "Together these used 20 vCPU-hours."]}}